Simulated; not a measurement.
{"formula": "LaInSn2Cl8", "space_group": "P-1", "property": "relaxed structure and formation energy", "method": {"name": "r²SCAN+rVV10", "program": "dft"}, "notes": ["The values with spin–orbit coupling rest on a further run, with no atom moved. All the others leave it out.", "The hull is built from a list of measured and predicted phases of these elements, in the same method. Most of those were relaxed by a learned potential and then loosely by DFT, which in a few left the potential's cell as it was.", "A label such as Cl1 counts that element's sites, in the structure's order.", "Our list of phases has no other structure of this formula, so none was compared.", "The gap of a halide in r²SCAN+rVV10 is typically 25 to 35% too narrow, by our tests."], "structure": {"cell": {"a": 6.028, "b": 6.692, "c": 9.269, "alpha": 85.14, "beta": 85.26, "gamma": 90.34}, "sites": [["La", "1a", 0, 0, 0], ["In", "1b", 0, 0, 0.5], ["Sn", "2i", 0.5331, 0.5114, 0.7391], ["Cl", "2i", 0.2305, 0.8299, 0.7695], ["Cl", "2i", 0.2713, 0.8683, 0.2186], ["Cl", "2i", 0.262, 0.3544, 0.9641], ["Cl", "2i", 0.2588, 0.3738, 0.5786]], "relaxed_in": "r²SCAN+rVV10", "before_relaxation": {"source": "a calculated one from the Alexandria database", "space_group": "P-1", "cell": {"a": 6.557, "b": 6.927, "c": 9.147, "alpha": 87.06, "beta": 87.42, "gamma": 88.7}, "sites": [["La", "1a", 0, 0, 0], ["In", "1b", 0, 0, 0.5], ["Sn", "2i", 0.4986, 0.4921, 0.7441], ["Cl", "2i", 0.218, 0.816, 0.7757], ["Cl", "2i", 0.2501, 0.8526, 0.2216], ["Cl", "2i", 0.2584, 0.3236, 0.9652], ["Cl", "2i", 0.2841, 0.3538, 0.5474]]}}, "values": {"formation_energy_eV_per_atom": -1.651, "energy_above_hull_meV_per_atom": 98, "cohesive_energy_eV_per_atom": 3.68, "band_gap_eV": 2.98, "gap_is_direct": false, "least_direct_gap_eV": 3.26, "density_g_per_cm3": 3.47, "volume_Å3_per_atom": 30.94, "magnetic_order": "none", "formation_energy_with_spin_orbit_eV_per_atom": -1.645, "band_gap_with_spin_orbit_eV": 2.94, "least_direct_gap_with_spin_orbit_eV": 3.19, "dimensions_of_bonding": 3, "is_polar": false, "nearest_neighbours_Å": {"Sn–Cl": 2.53, "La–Cl": 2.78, "In–Cl": 3.09}, "neighbours": {"La": "6 Cl (2 at 2.78, 2 at 2.80 and 2 at 2.82 Å) [LaCl₆ octahedron, angles 82 to 98°]", "In": "6 Cl (2 at 3.09, 2 at 3.11 and 2 at 3.16 Å)", "Sn": "6 Cl at 2.53 to 3.30 Å", "Cl1 and Cl2": "1 La at 2.78 to 2.80 Å, 1 Sn at 2.82 to 2.83 Å and 1 In at 3.09 to 3.16 Å", "Cl3": "2 Sn at 2.68 and 3.30 Å and 1 La at 2.82 Å", "Cl4": "2 Sn at 2.53 and 3.14 Å and 1 In at 3.11 Å"}, "lowest_mixture_of_other_formulas": [{"formula": "InCl3", "space_group": "C2/m", "share_of_atoms": 0.333, "formation_energy_eV_per_atom": -1.461, "structure_is_by_analogy": true}, {"formula": "LaCl3", "space_group": "P6_3/m", "share_of_atoms": 0.333, "formation_energy_eV_per_atom": -2.871, "structure_is_from": "the Materials Project"}, {"formula": "SnCl2", "space_group": "Pnma", "share_of_atoms": 0.25, "formation_energy_eV_per_atom": -1.218, "structure_is_from": "the Materials Project"}, {"formula": "Sn", "share_of_atoms": 0.083}], "energy_above_that_mixture_meV_per_atom": 98}, "notes_on_the_results": {"notes": ["DFT reaches this structure both by itself and after a learned potential has taken the relaxation's first steps. No distortion of lower symmetry was looked for, except any that an order of spins or orbitals brings, so the crystal may be unstable against one.", "Through its 6 Cl, La shares edges with 2 In, and corners with 8 Sn. Through its 6 Cl, In shares edges with 2 La, and corners with 8 Sn. Through its 6 Cl, Sn shares edges with 2 Sn, and corners with 4 La and 4 In.", "The formation energy is relative to double hcp La, fcc In, grey Sn and Cl₂ molecules.", "No moments survive from a start with parallel spins.", "The band gap is indirect, from the zone-boundary point k = (0, 0, 0.5) to a point near k = (0.23, −0.33, 0.07). The least direct gap lies at a point near k = (0.02, 0.03, 0.36). Here k is in the reciprocal axes of the conventional cell."], "on_the_method": {"known_error": "On compounds with a large volume per atom in our tests, it missed measured formation enthalpies by 0.06 eV per atom and volumes by 1.7% on average. Its competing phases and elements may have used any of our builds. Put on one zero, their energies agreed within 0.13 meV per atom in nine of ten, but about one magnetic run in fifty ended in another state."}}, "run_times": {"relaxation_and_ground_state": ["The learned potential PET-MAD, first guess at the structure, which DFT may not use (12 atoms): 14 s on 4 vCPUs (Intel Xeon).", "r²SCAN+rVV10 single point, 2 runs (12 atoms, 24 k-points, spin-polarised): 7 to 8 s each on 16 vCPUs (Intel Xeon).", "r²SCAN+rVV10 single point (12 atoms, 18 k-points): 11 s on 4 vCPUs (Intel Xeon).", "r²SCAN+rVV10 relaxation, 4 runs (12 atoms): from 7 s (18 k-points, 6 steps) to 14 s (108 k-points, 2 steps) on 16 vCPUs (Intel Xeon), summing to 43 s.", "r²SCAN+rVV10 single point with band energies, 3 runs (12 atoms, 24 k-points): from 8 s (bands at 53 k-points) to 11 s (bands at 106 k-points) on 16 vCPUs (Intel Xeon), summing to 28 s.", "r²SCAN+rVV10+SOC single point with band energies (12 atoms, 18 k-points, bands at 15 k-points): 11 s on 16 vCPUs (Intel Xeon).", "Together these used 28 vCPU-minutes."]}}